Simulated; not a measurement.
{"formula": "GeSe", "space_group": "I4/m", "property": "effective masses", "method": {"name": "r²SCAN+rVV10 without spin–orbit coupling or phonons, as the bare bands' conductivity masses, averaged over each edge's carriers at 300 K", "program": "Our DFT code and BoltzTraP2 26.3.1", "known_error": "In our tests against HSE06 with spin–orbit coupling, r²SCAN's mean masses were 8% off for the electrons of 12 semiconductors and 13% off for the holes of nine, which were mostly too light."}, "notes": ["A carrier's mass is the harmonic mean over directions.", "The distance to the next band is the least at one k-point, among the states within 0.1 eV of the edge.", "Coordinates of k are in the reciprocal axes of the conventional cell."], "caution": "The crystal's structure or ground state is in some doubt; see the notes after the results.", "structure": {"cell": {"a": 8.422, "c": 5.719}, "sites": [["Ge", "8h", 0.0594, 0.299, 0], ["Se", "8h", 0.2066, 0.5623, 0]], "relaxed_in": "r²SCAN+rVV10", "starting_structure": "a calculated one from the Alexandria database"}, "values": {"electron_mass_mₑ": 0.34, "electron_masses_by_direction_mₑ": {"in the ab plane": 0.24, "along c": 3.0}, "electron_density_of_states_mass_mₑ": 1.8, "effective_density_of_conduction_states_at_300_K_per_cm3": 6.3e+19, "conduction_bottom_at": "near k = (0.13, 0.75, 0)", "distance_to_the_next_conduction_band_eV": 0.41, "hole_mass_mₑ": 0.25, "hole_masses_by_direction_mₑ": {"in the ab plane": 2.0, "along c": 0.089}, "hole_density_of_states_mass_mₑ": 2.5, "effective_density_of_valence_states_at_300_K_per_cm3": 1e+20, "valence_top_at": "near k = (0.5, 0.17, 0.5)", "distance_to_the_next_valence_band_eV": 0.02}, "ground_state": {"method": "r²SCAN+rVV10", "program": "our DFT code", "energy_above_hull_meV_per_atom": 120, "magnetic_order": "none"}, "repeats": [{"of": "a calculation of effective masses", "report": ["Carrier masses, on the structure that our DFT code relaxed, by BoltzTraP2 on VASP's bands in r²SCAN+rVV10 without spin–orbit coupling, whose gap is 0.94 eV. They are averaged over the carriers in all of a band edge's valleys at 300 K, with one relaxation time. Below, k is in the reciprocal axes of the conventional cell.", "Electrons, whose edge lies at a point near k = (0.13, 0.75, 0): 0.24 mₑ in the ab plane and 2.95 along c, with a harmonic mean of 0.34. Their density-of-states mass, with all bands and valleys, is 1.84 mₑ. At the edge's own wavevector, the next band lies 1.00 eV higher. Among the states within 0.1 eV of the edge, that vertical distance falls to about 0.41 eV.", "Holes, whose edge lies at a point near k = (0.5, 0.17, 0.5): 1.98 mₑ in the ab plane and 0.088 along c, with a harmonic mean of 0.24. Their density-of-states mass, with all bands and valleys, is 2.53 mₑ. At the edge's own wavevector, the next band lies 0.21 eV lower. Among the states within 0.1 eV of the edge, that vertical distance falls to about 0.02 eV.", "Each run chooses its own uniform k-mesh, which here has 256 points, so part of any difference from another run may be the mesh's."], "run_times": {"this_calculation": ["BoltzTraP2, band interpolation and Boltzmann transport (8 atoms, 5 bands, 794 irreducible k-points): 26 s on 4 vCPUs (AMD EPYC)."]}}], "notes_on_the_results": {"notes": ["The remaining notes are on the crystal's structure and ground state.", "The crystal lies 120 meV per atom above another structure of this formula, one from Alexandria in space group R-3m, whose strongest bonds, judged by their lengths, form layers.", "Another structure of this formula, a measured one (COD 1528768) in space group Pnma, whose strongest bonds, judged by their lengths, form layers, lies 91 meV per atom below the crystal.", "At its size, the gap in r²SCAN+rVV10 is typically 20 to 40% too narrow, by our tests, and can be under half the real one."]}, "run_times": {"this_property": ["Our DFT code, r²SCAN+rVV10 single point with band energies, 2 runs (8 atoms, 45 k-points): 5 s (bands at 2 k-points) and 7 s (bands at 42 k-points) on 4 vCPUs (Intel Xeon).", "Our DFT code, r²SCAN+rVV10 single point with band energies, 5 runs (8 atoms, 45 k-points): from 9 s (bands at 259 k-points) to 16 s (bands at 320 k-points) on 16 vCPUs, summing to 64 s.", "BoltzTraP2, band interpolation and Boltzmann transport (8 atoms, 5 bands, 794 irreducible k-points): 22 s on 4 vCPUs (Intel Xeon).", "Together these used 19 vCPU-minutes."]}}